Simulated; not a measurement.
{"conductor": "Mo (bcc)", "boundary": "Σ9 (114)[1-10] symmetric tilt boundary", "disorientation_deg": 38.9, "guest": "Ni", "series": ["The resistance that guests add to the Σ9 (114)[1-10] symmetric tilt boundary of Mo (bcc)", "The resistance that Ni adds to conductors' grain boundaries"], "method": "Landauer transmission at zero bias between two semi-infinite perfect crystals, from plane-wave PAW DFT in our DFT code, in r²SCAN, PBEsol and LAK (the meta-GGA of Lebeda, Aschebrock and Kümmel), all on one structure. The junction's potential comes from a slab of 66 atoms, with about 15 Å or more of each crystal, k-points that span 38 Å or more, a Gaussian smearing of 0.1 eV and no search for lower electronic states. The program then solved that slab again with Fermi–Dirac occupations at 300 K, on k-points that it chose for an error of 1% in the resistance (512 inequivalent ones in r²SCAN, where the table of runs counts the first run's). Each crystal's potential comes from a bulk run of its own. The plane waves fade out smoothly around 480 eV in r²SCAN, 360 eV in PBEsol and 570 eV in LAK. The conductance per area, G, is averaged over the electrons' energies at 300 K, with the atoms at rest, and is summed over 1,319 inequivalent k-points in r²SCAN, which the program refined. With G₁ and G₂ the perfect crystals' ballistic conductances, the specific resistance is 1/G − (1/G₁ + 1/G₂)/2, a formula that takes the arriving electrons' directions to be randomised. 1 fΩ m² is 10⁻¹⁵ Ω m². Those sizes and methods are of the cell with 4.75 guests per nm². The clean boundary has the same cutoffs, in its own repeat.", "structure_found_by": "The clean boundary is flat, ordered and at 0 K. 4,079 trials on interatomic potentials, ranked by the learned potential PET-MAD, proposed its forms. r²SCAN relaxed the best in a periodic bicrystal, whose boundaries are about 14 Å apart, and this is the lowest that ended soundly, or the simplest that ties with it. It was then set between two perfect crystals at r²SCAN's lattice, which were held at the offset of that bicrystal's grains, and r²SCAN relaxed the 20 Å between them again, in a slab with about 7 Å or more of each. At 1.19 guests per nm², a learned potential proposed the guest's sites, r²SCAN relaxed 8 of them, and the lowest sound one was taken. Each denser cell starts from that site in a smaller repeat, with no new search, so it needn't be the lowest form at its coverage, and whether it would form wasn't calculated. Every cell was relaxed as a bicrystal with guests at one of its two boundaries, whose grains could part and slide, and then between perfect crystals as the clean one was. The guests are an ordered array, and not a random one. The dilute guest had no moment over 0.1 μB, so no cell has spin.", "tests": "On 15 ordered grain boundaries in 11 conductors, 25 Å of each crystal in the slab changed the resistance by at most 0.5%. Relaxing a region about 10 Å thicker around each of those boundaries changed its resistance by at most 2%. As a second code, SIESTA with TBtrans repeated 200 of our smaller ordered boundaries in PBEsol, on the same structures and by the same formula. Of those, 95 had a guest, and 183 were drawn at random. It gave no result on 2 more. Our DFT code's whole resistance differed from SIESTA's by a median 1.3%, and by at most 20%. In seven null tests, in which the guest was the host's own atom in a shaken supercell, the resistance came within 1.5% of the clean boundary's, and our margin for a real change is twice that. Without the refined run, what the guests add in the main method moved by a median 0.2% of the clean boundary's resistance, and by at most 3%, in 51 cells of 19 cases. A null test at copper's coherent twin was then 3.6% off, so without that run the margin is 7% at a boundary that reflects under a tenth.", "lab_check": "We found no usable measurement of what a known amount of an impurity adds to a boundary's resistance. On elemental metals' clean boundaries this method missed its lab check, as in earlier studies, since real polycrystals resisted up to several times as much.", "the_dilute_site": {"about": "In r²SCAN, PBEsol and RPBE, on r²SCAN's structures, scaled to each method's lattice, at a fixed length and at 0 K. A negative energy favours the boundary over the guest's lowest site in the bulk. In 20 tests, twice the area moved such an energy by about 0.04 eV on average (3 to 6% of the mean size), and by 0.2 eV at most. The lab check above isn't of these energies.", "sort": "in place of Mo", "distance_from_the_boundary's_plane_A": 0.1, "segregation_energy_eV": {"r²SCAN": -1.51, "PBEsol": -1.45, "RPBE": -1.28}}, "by_coverage": [{"guests_per_nm2": 1.19, "guests'_spacing_along_their_rows_and_between_those_A": [8.9, 9.4], "results": {"r²SCAN": {"specific_resistance_fOhm_m2": 0.872, "conductance_per_fOhm_m2": 0.5934, "perfect_crystal's_ballistic_conductance_per_fOhm_m2": 1.23, "percent_of_channels_reflected": 51.7, "program's_estimate_of_the_k_sum's_error_in_the_conductance_percent": 0.8}, "PBEsol": {"specific_resistance_fOhm_m2": 0.833, "conductance_per_fOhm_m2": 0.6169, "perfect_crystal's_ballistic_conductance_per_fOhm_m2": 1.27, "percent_of_channels_reflected": 51.4, "program's_estimate_of_the_k_sum's_error_in_the_conductance_percent": 0.7}, "LAK": {"specific_resistance_fOhm_m2": 0.922, "conductance_per_fOhm_m2": 0.5662, "perfect_crystal's_ballistic_conductance_per_fOhm_m2": 1.18, "percent_of_channels_reflected": 52.2, "program's_estimate_of_the_k_sum's_error_in_the_conductance_percent": 0.9}}, "clean_boundary's_specific_resistance_fOhm_m2": {"r²SCAN": 0.891, "PBEsol": 0.841, "LAK": 0.956}, "added_resistance_fOhm_m2": {"r²SCAN": -0.019, "PBEsol": -0.008, "LAK": -0.034}, "added_as_percent_of_the_clean": {"r²SCAN": -2, "PBEsol": -1, "LAK": -4}, "agreement": "The change is within our margin of 3% in some of the methods.", "in_r²SCAN": {"guest's_neighbours_within_1.25_times_its_shortest_bonds_A": {"Mo": [2.45, 2.49, 2.62, 2.62, 2.64, 2.64, 2.64, 2.85, 2.86, 2.91, 2.91]}, "widening_over_the_clean_boundary_A": -0.09, "grains'_slide_from_the_start_A": 0.16, "largest_change_in_a_distance_under_3.5_A_from_the_start_A": 0.4, "guest's_Bader_charge_e": -0.77}}, {"guests_per_nm2": 2.37, "guests'_spacing_along_their_rows_and_between_those_A": [5.2, 8.1], "doubts": ["Some of these results are doubtful; see the notes after them."], "results": {"r²SCAN": {"specific_resistance_fOhm_m2": 0.882, "conductance_per_fOhm_m2": 0.5898, "perfect_crystal's_ballistic_conductance_per_fOhm_m2": 1.23, "percent_of_channels_reflected": 52.0, "program's_estimate_of_the_k_sum's_error_in_the_conductance_percent": 0.8}, "PBEsol": {"specific_resistance_fOhm_m2": 0.851, "conductance_per_fOhm_m2": 0.6096, "perfect_crystal's_ballistic_conductance_per_fOhm_m2": 1.27, "percent_of_channels_reflected": 51.9, "program's_estimate_of_the_k_sum's_error_in_the_conductance_percent": 0.8}, "LAK": {"specific_resistance_fOhm_m2": 0.93, "conductance_per_fOhm_m2": 0.5637, "perfect_crystal's_ballistic_conductance_per_fOhm_m2": 1.18, "percent_of_channels_reflected": 52.4, "program's_estimate_of_the_k_sum's_error_in_the_conductance_percent": 0.8}}, "clean_boundary's_specific_resistance_fOhm_m2": {"r²SCAN": 0.891, "PBEsol": 0.841, "LAK": 0.956}, "added_resistance_fOhm_m2": {"r²SCAN": -0.009, "PBEsol": 0.01, "LAK": -0.026}, "added_as_percent_of_the_clean": {"r²SCAN": -1, "PBEsol": 1, "LAK": -3}, "agreement": "The change is within our margin of 3% in every method.", "in_r²SCAN": {"guest's_neighbours_within_1.25_times_its_shortest_bonds_A": {"Mo": [2.46, 2.49, 2.6, 2.61, 2.61, 2.64, 2.68, 2.81, 2.82, 2.93, 2.94]}, "widening_over_the_clean_boundary_A": -0.18, "grains'_slide_from_the_start_A": 0.14, "largest_change_in_a_distance_under_3.5_A_from_the_start_A": 0.43, "guest's_Bader_charge_e": -0.76}, "notes_on_the_results": {"doubts": ["In LAK: the program didn't reach its target for the k-points."]}}, {"guests_per_nm2": 4.75, "guests'_spacing_along_their_rows_and_between_those_A": [4.5, 4.7], "results": {"r²SCAN": {"specific_resistance_fOhm_m2": 1.05, "conductance_per_fOhm_m2": 0.5373, "perfect_crystal's_ballistic_conductance_per_fOhm_m2": 1.23, "percent_of_channels_reflected": 56.3, "program's_estimate_of_the_k_sum's_error_in_the_conductance_percent": 0.8}, "PBEsol": {"specific_resistance_fOhm_m2": 1.0, "conductance_per_fOhm_m2": 0.5574, "perfect_crystal's_ballistic_conductance_per_fOhm_m2": 1.27, "percent_of_channels_reflected": 56.0, "program's_estimate_of_the_k_sum's_error_in_the_conductance_percent": 0.8}, "LAK": {"specific_resistance_fOhm_m2": 1.12, "conductance_per_fOhm_m2": 0.5099, "perfect_crystal's_ballistic_conductance_per_fOhm_m2": 1.18, "percent_of_channels_reflected": 57.0, "program's_estimate_of_the_k_sum's_error_in_the_conductance_percent": 0.8}}, "clean_boundary's_specific_resistance_fOhm_m2": {"r²SCAN": 0.891, "PBEsol": 0.841, "LAK": 0.956}, "added_resistance_fOhm_m2": {"r²SCAN": 0.157, "PBEsol": 0.163, "LAK": 0.161}, "added_as_percent_of_the_clean": {"r²SCAN": 18, "PBEsol": 19, "LAK": 17}, "agreement": "All 3 methods with a value have it raise the resistance, by 17% to 19%.", "in_r²SCAN": {"guest's_neighbours_within_1.25_times_its_shortest_bonds_A": {"Mo": [2.42, 2.54, 2.58, 2.58, 2.62, 2.62, 2.66, 2.73, 2.78, 3.04, 3.05]}, "widening_over_the_clean_boundary_A": -0.32, "grains'_slide_from_the_start_A": 0.32, "largest_change_in_a_distance_under_3.5_A_from_the_start_A": 0.23, "guest's_Bader_charge_e": -0.73}}], "the_boundary": {"about": "In r²SCAN, for the clean boundary in the periodic bicrystal. A bond joins atoms within 3.8 Å. An atom is disturbed if its neighbours lie, as a root mean square, over a tenth of the shortest bond from their places in either grain.", "lattice_constants_A": [3.151, 3.151, 3.151], "energy_J_m2": 2.092, "excess_volume_A3_per_A2": 0.28, "repeat's_area_A2": 21.1, "the_boundary's_plane_is": "no mirror or glide plane", "disturbed_atoms_per_nm2": 28.5, "net_bonds_missing_per_nm2": 14.2, "shortest_distances_A": {"bicrystal": {"Mo–Mo": 2.55}, "bulk": {"Mo–Mo": 2.73}}}, "structure_at_4.75_guests_per_nm2": {"guest's_place_among_the_atoms_between_counted_from_0": 13, "repeat_in_the_plane_A": [[4.4559, 0.0, 0.0], [-2.2279, 4.7262, 0.0]], "lower_crystal": {"fills_the_heights_below_A": 3.946, "vectors_A": [[-4.4559, 0.0, 0.0], [-2.2279, -4.7262, 0.0], [2.2279, 2.1005, 0.7426]], "atoms_A": [["Mo", -1.115, 3.732, 6.545]]}, "atoms_between_A": [["Mo", 3.341, 2.15, 4.312], ["Mo", 1.113, 4.245, 5.05], ["Mo", 1.113, 1.62, 5.803], ["Mo", -1.115, 3.724, 6.538], ["Mo", 3.341, 1.095, 7.291], ["Mo", 1.113, 3.195, 8.026], ["Mo", 1.113, 0.558, 8.782], ["Mo", -1.115, 2.67, 9.485], ["Mo", 3.341, 0.021, 10.265], ["Mo", 1.113, 2.157, 10.985], ["Mo", -1.115, 4.209, 11.82], ["Mo", 3.341, 1.588, 12.315], ["Mo", 1.113, 3.96, 13.467], ["Ni", 1.113, 1.307, 13.581], ["Mo", 3.341, 1.97, 14.794], ["Mo", -1.115, 4.448, 15.407], ["Mo", 1.113, 2.374, 16.153], ["Mo", 3.341, 0.24, 16.849], ["Mo", -1.115, 2.891, 17.646], ["Mo", 1.113, 0.78, 18.364], ["Mo", 1.113, 3.408, 19.113], ["Mo", 3.341, 1.301, 19.833], ["Mo", -1.115, 3.931, 20.601], ["Mo", 1.113, 1.831, 21.338], ["Mo", 1.113, 4.458, 22.084], ["Mo", -1.115, 2.358, 22.821]], "upper_crystal": {"fills_the_heights_above_A": 23.191, "vectors_A": [[4.4559, 0.0, 0.0], [2.2279, 4.7262, 0.0], [-2.2279, -2.1005, 0.7426]], "atoms_A": [["Mo", 3.341, 1.309, 19.849]]}}, "run_times": ["r²SCAN relaxation between two leads, in our DFT code, 2 runs (44 atoms): 60 to 83 s each on 16 vCPUs (AMD EPYC).", "r²SCAN relaxation of a bicrystal and its third vector, in our DFT code, 2 runs (144 atoms): 16 to 28 s each on one H200.", "r²SCAN relaxation between two leads, in our DFT code, 2 runs (88 to 176 atoms): 14 to 20 s each on one H200.", "r²SCAN transmission in our DFT code, 2 runs (132 to 264 atoms): 400 to 785 s each on one H200.", "PBEsol transmission in our DFT code, 3 runs (66 to 264 atoms): 113 to 599 s each on one H200.", "LAK transmission in our DFT code, 2 runs (132 to 264 atoms): 216 to 2,097 s each on one H200.", "r²SCAN transmission in our DFT code, 2 runs (66 atoms): 8,714 to 16,865 s each on 32 vCPUs (AMD EPYC).", "PBEsol transmission in our DFT code, 2 runs (66 atoms): 471 to 6,922 s each on 32 vCPUs (AMD EPYC).", "LAK transmission in our DFT code, 2 runs (66 atoms): 8,804 to 28,710 s each on 32 vCPUs (AMD EPYC).", "r²SCAN relaxation of a bicrystal and its third vector, in our DFT code, 4 runs (36 to 72 atoms): 65 to 199 s each on 16 vCPUs (AMD EPYC)."]}